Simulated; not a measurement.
{"formula": "VFe2Ni5", "space_group": "Fmm2", "property": "Bader charges", "method": {"name": "r²SCAN, with Bader's analysis of the density", "program": "our DFT code", "known_error": "In our tests on over 100 crystals, our DFT code's and VASP's mean charges of an element differed by 0.01 e in the median, and by about 0.3 e at most, in perchlorates, where our DFT code's match a calculation with all the electrons."}, "notes": ["Sites are numbered by element in the order of the structure's list, and are given only where an element's atoms differ by 0.05 e or more.", "A Bader charge is not an oxidation state: in a salt it's usually smaller, and in an alloy it also counts how the atoms share the space.", "Our own script averages the atoms' charges, and gives any maximum of the density on a bond between two like atoms of a non-metal or metalloid to those atoms.", "Electrons between the atoms, as in an electride, count as an atom's unless the density has a maximum there.", "The remaining notes are on the crystal's structure and ground state.", "r²SCAN puts the magnetic metals Cr, Fe and Co too low in energy beside many of their compounds, so one that has been made can seem unstable, most of all where that element is among its competing phases.", "r²SCAN can give a metal moments that are too large, or that the real one lacks, and can choose the wrong order."], "structure": {"cell": {"a": 4.987, "b": 8.182, "c": 8.754}, "sites": [["V", "4a", 0, 0, 0], ["Fe", "8c", 0, 0.2447, 0.3358], ["Ni", "4a", 0, 0, 0.5044], ["Ni", "8b", 0.25, 0.25, 0.0861], ["Ni", "8d", 0.2468, 0, 0.7468]], "relaxed_in": "r²SCAN", "starting_structure": "a calculated one from the Alexandria database"}, "values": {"mean_charges_e": {"V": 1.06, "Fe": 0.32, "Ni": -0.34}, "charges_of_unlike_sites_e": {"Ni1": -0.27, "Ni2": -0.35, "Ni3": -0.36}, "mean_basin_volumes_Å3": {"V": 9.5, "Fe": 10.7, "Ni": 11.7}}, "ground_state": {"method": "r²SCAN", "program": "our DFT code", "energy_above_hull_meV_per_atom": 88, "magnetic_order": "ferrimagnetic"}, "run_times": {"this_property": ["Our DFT code, r²SCAN single point with Bader charges (8 atoms, 960 k-points, spin-polarised): 76 s on 16 vCPUs (AMD EPYC)."]}}